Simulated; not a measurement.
{"formula": "PtSi3As2", "space_group": "P1", "property": "point defect", "of": {"defect": "S on As's site", "site": ["As", "1a", 0.9402, 0.5613, 0.5942]}, "method": {"name": "DD-RSH-CAM supercell at one k-point, with the atoms held where r²SCAN left them after a search in PBEsol, and corrected for its size", "program": "VASP 6.6.1, with our DFT code for the band gap and the permittivities, and pydefect 0.10.1 for the correction", "known_error": "Seventeen donors' levels were 0.19 eV from measured ones on average, but the six deeper than 0.1 eV were 0.4 off and the worst 1.7."}, "notes": ["Only the nearest neighbours are listed, so longer bonds may be left out.", "A shallow level's depth isn't the hybrid's own, since the model takes its mass and permittivity from the study in r²SCAN."], "caution": "Some of these results are doubtful; see the notes after them.", "values": {"host_band_gap_eV": 0.54, "stable_charges": [1, 0], "further_charges_may_be_stable": true, "transition_levels": [{"charges": "+1/0", "above_valence_band_eV": 0.54, "below_conduction_band_eV": 0.0, "kind": "shallow donor"}]}, "structure": {"cell": {"a": 4.981, "b": 5.672, "c": 8.334, "alpha": 91.86, "beta": 93.25, "gamma": 108.06}, "sites": [["Pt", "1a", 0, 0, 0], ["Pt", "1a", 0.1417, 0.277, 0.428], ["Si", "1a", 0.1945, 0.7468, 0.8361], ["Si", "1a", 0.3239, 0.0518, 0.2341], ["Si", "1a", 0.4845, 0.312, 0.6563], ["Si", "1a", 0.7251, 0.6182, 0.102], ["Si", "1a", 0.8125, 0.2491, 0.1872], ["Si", "1a", 0.8188, 0.9044, 0.5021], ["As", "1a", 0.3373, 0.4081, 0.9124], ["As", "1a", 0.4394, 0.6853, 0.3144], ["As", "1a", 0.6402, 0.9866, 0.7515], ["As", "1a", 0.9402, 0.5613, 0.5942]], "relaxed_in": "r²SCAN", "starting_structure": "a calculated one from the Alexandria database"}, "ground_state": {"method": "r²SCAN", "program": "our DFT code", "energy_above_hull_meV_per_atom": 0, "magnetic_order": "none"}, "notes_on_the_results": {"notes": ["Charges from +1 to −1 were calculated, in a supercell of 48 atoms whose images lie 10.0 Å apart. There, at one mean-value k-point, away from Γ, VASP relaxed twelve defect structures with PBEsol, and then, with r²SCAN, the best at each charge that the defect held. A relaxation stops, often at its first step in the second functional, once it is predicted to gain under 4 meV more in the first or 8 meV in the second, and that gain is counted. One that runs out of steps may have up to 50 meV left. The size correction (after Kumagai and Oba) uses a static permittivity of 19 to 22 by axis. Of three sites it is on the one that is lowest at a charge of +1, by 0.11 and 0.17 eV in PBEsol. Its other charges were started only there, and on another site its levels may differ. Of the four sites that As has, only three were calculated.", "VASP then ran DD-RSH-CAM on two of the defect's structures and on the perfect cell, with the atoms held. Those are the states that were stable in r²SCAN or might become so, and the hybrid hasn't tested any other charge. The valence-band top is the perfect cell's highest level, moved by r²SCAN's step from its k-point to the true top, and the gap of 0.5 eV is DD-RSH-CAM's by our DFT code. These values leave out spin–orbit coupling, which hardly changes the ground state's gap. DD-RSH-CAM's share of exact exchange falls from 100% at short range to 5% at long range, which is the inverse of the crystal's electronic permittivity, and is half way between at 0.4 Å. Where a band edge is made of d levels whose shell isn't full, DD-RSH-CAM's gap can be far too wide: by 1 to 3 eV in the monoxides from MnO to NiO (Liu et al., 2020, J. Phys.: Condens. Matter 32, 015502). In our tests it is 0.7 eV too wide in TiO₂, whose shell is empty, and in LiCoO₂, whose cobalt has no moment, it is 6.5 eV where HSE06 gives 4.2.", "As the Fermi level rises through the gap, the defect's charge goes from +1 to 0. (+1/0) is shallow: no deeper state of its electron was found, and a hydrogen-like model with a calculated band mass of 0.24 free-electron masses binds it by under 0.01 eV. No negative state was found to be stable in the gap.", "Counting from the valence-band top, the study from r²SCAN's energies, in HSE06's gap of 0.8 eV, has (+1/0) shallow, under 0.01 eV from the conduction-band bottom by a hydrogen-like model.", "At a charge of +1, it has 3 Si at 2.28 to 2.31 Å and 1 Pt at 2.68 Å, where As had 3 Si at 2.36 Å and 1 Pt at 2.56 Å.", "In DD-RSH-CAM some of the charge is in a band at a charge of 0, so that state is left out.", "This method can miss carriers that trap themselves on low-spin Co in its oxides, so it may miss one on Pt here, and a shallow level may in truth be deep. At a charge of −1 the extra electrons spread widely from each of the search's usual starting structures that settled in PBEsol, whose conduction band lies too low. So four distorted starting structures were relaxed again at a k-point where that band lies 0.28 eV higher. None gave a settled structure with those electrons localised in the gap. A DX centre isn't ruled out.", "These further numbers aren't settled. A state at a charge of 0 isn't counted, since some of the charge is in a band. If it is counted, then by DD-RSH-CAM's own states, at +1 and 0, (+1/0) lies 0.26 eV inside the conduction band. The energy of so spread an electron depends on the cell. At its one k-point, the perfect crystal's lowest empty level lies 0.55 eV above the conduction-band bottom, and the electron gains up to 0.11 eV by exchange with itself.", "The remaining notes are on the crystal's structure and ground state.", "At its size, the gap in r²SCAN is typically 20 to 40% too narrow, by our tests, and can be under half the real one."]}, "run_times": {"this_property": ["Our DFT code, r²SCAN DFPT permittivity and Born charges with their ground state (12 atoms, 120 k-points, further k-points of its own for the field's response): 2.5 min on 16 vCPUs (AMD EPYC).", "Our DFT code, RPA@r²SCAN dielectric matrix at one q-point with its ground state (12 atoms, 4 k-points, 931 empty bands, 150 eV screening cutoff): 73 s on 16 vCPUs (Intel Xeon).", "Our DFT code, DD-RSH-CAM single point (12 atoms, 80 k-points): 6.2 min on 16 vCPUs (Intel Xeon).", "Our DFT code, DD-RSH-CAM's screened stand-in single point with band energies (12 atoms, 80 k-points, bands at 9 k-points): 6.9 min on 16 vCPUs (Intel Xeon).", "Our DFT code, r²SCAN single point (12 atoms, 48 k-points): 9 s on 4 vCPUs (AMD EPYC).", "Our DFT code, HSE06 single point with band energies (12 atoms, 80 k-points, bands at 9 k-points): 7.0 min on 16 vCPUs (Intel Xeon).", "Our DFT code, r²SCAN single point with band energies (12 atoms, 90 k-points, bands at 4 k-points): 41 s on 4 vCPUs (Intel Xeon).", "Our DFT code, r²SCAN DFPT Γ-point phonons, permittivity and Born charges with their ground state (12 atoms, 120 k-points, further k-points of its own for the field's response): 4.0 min on 16 vCPUs (AMD EPYC).", "pydefect, finite-size charge corrections, 12 runs: 2 s each on 4 vCPUs (AMD EPYC), summing to 24 s.", "Its runs, timed or not, include those on the perfect crystal, and the semilocal search for the defect's structures."]}}